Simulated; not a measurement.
{"formula": "Ce4NpS10", "space_group": "I4/m", "property": "electric field gradients and quadrupole couplings", "method": {"name": "r²SCAN", "program": "dft", "known_error": "In our tests on 74 crystals, none a known magnet or with a U, 83 quadrupole couplings lay typically 10% from the measured ones, but small ones can be far off, and in four salts with nearly degenerate d orbitals Fe's Mössbauer splittings were mostly 1.6 to 3 times too large."}, "notes": ["The gradients are for atoms at rest. Vzz is the tensor's principal value of largest size. A coupling is the size of eQVzz/h, for the isotope's tabulated quadrupole moment Q (Stone, IAEA, INDC(NDS)-0833, 2021). A site's number counts its element's sites in the structure's order.", "Spin–orbit coupling is left out, which can move the gradients at and beside Ce and Np. In our tests it moved some heavy elements' by next to nothing, and Bi's in Bi₂Se₃ by over half.", "The gradients are those of the magnetic state, whose order, uneven filling of the orbitals or slight distortion can give a site a gradient or an asymmetry that the structure's symmetry forbids. Where it makes a site's atoms differ, the largest is given. An NQR line leaves out the hyperfine field of that order, which would split it.", "The remaining notes are on the crystal's structure and ground state.", "r²SCAN leaves the 4f electron of trivalent Ce at the Fermi level, which can make an insulator a metal. A partly filled 4f shell has several states in r²SCAN, and a calculation can end in one that is up to 0.1 eV per atom above the lowest.", "A partly filled 5f shell has several states in r²SCAN, and a calculation can end in one that is up to 0.1 eV per atom above the lowest, with another gap and another ranking of the magnetic orders.", "The ground state's moments on neptunium are the spins alone, without the orbital moments that spin–orbit coupling brings. The real moments on neptunium, and their order, may be quite different, or they may vanish.", "r²SCAN puts the filled 5f levels of neptunium too high and the empty ones too low, so the real gap may be much wider than r²SCAN's.", "With spin–orbit coupling a gap in r²SCAN is usually too narrow, so it needn't be nearer the real one than the gap without.", "r²SCAN can choose the wrong magnetic order, or give one to a crystal that really has none."], "caution": "Some of these results are doubtful; see the notes after them.", "values": {"sites": {"Ce": {"Vzz_1e21_V_per_m2": null}, "Np": {"Vzz_1e21_V_per_m2": null}, "S1": {"Vzz_1e21_V_per_m2": 0.133, "asymmetry": 0.0, "Vzz_axis": "along c", "isotope": "33S", "quadrupole_coupling_size_MHz": 0.223, "highest_NQR_line_MHz": 0.111}, "S2": {"Vzz_1e21_V_per_m2": -0.25, "asymmetry": 0.13, "Vzz_axis": "towards a neighbouring Np", "isotope": "33S", "quadrupole_coupling_size_MHz": 0.422, "highest_NQR_line_MHz": 0.211}}}, "structure": {"cell": {"a": 10.35, "c": 6.546}, "sites": [["Ce", "8h", 0.2003, 0.4001, 0], ["Np", "2a", 0, 0, 0], ["S", "4d", 0, 0.5, 0.25], ["S", "16i", 0.0995, 0.1982, 0.2476]], "relaxed_in": "r²SCAN", "starting_structure": "a calculated one from the Alexandria database"}, "ground_state": {"method": "r²SCAN", "program": "dft", "energy_above_hull_meV_per_atom": 46, "magnetic_order": "antiferromagnetic"}, "notes_on_the_results": {"notes": ["In 10²¹ V/m², Vzz comes out as +0.51 (asymmetry 0.85) at Ce and +0.22 (asymmetry 0.17) at Np. That isn't given as a value, since the f shell may be partly filled, and this calculation can't be relied on for which of its orbitals are filled.", "By Löwdin's projections, S1's p orbital along the axis of Vzz holds 1.51 electrons, and the two across it 1.52 each on average; S2's p orbital along the axis of Vzz holds 1.52 electrons, and the two across it 1.51 each on average. These counts move charge from anions to cations, so they compare only between sites with like neighbours, and to about 0.03 electron. In our tests an imbalance of under 0.2 electron followed the gradient poorly.", "Where the asymmetry is near 1, Vzz's sign and axis say little.", "The remaining notes are on the crystal's structure and ground state.", "Its Ce comes out tetravalent, with no moment, which is doubtful in a compound without N, O, F or Cl: in our tests Ce was trivalent in all 30 such compounds that had a gap and a measured structure, though most of their formulas ask for that. So the real crystal, if it exists, may have moments on Ce, and then a narrower gap or none, whatever the method's usual error."]}, "run_times": {"this_property": ["r²SCAN single point with electric field gradients (30 atoms, 96 k-points, spin-polarised): 3.9 min on 16 vCPUs (AMD EPYC).", "r²SCAN single point (30 atoms, 96 k-points, spin-polarised): 4.3 min on 16 vCPUs (AMD EPYC).", "Together these used 2.2 vCPU-hours."]}}